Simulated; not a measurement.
{"formula": "BaGa2Po4", "space_group": "I422", "property": "Bader charges", "method": {"name": "r²SCAN+rVV10, with Bader's analysis of the density", "program": "our DFT code", "known_error": "In our tests on over 100 crystals, our DFT code's and VASP's mean charges of an element differed by 0.01 e in the median, and by about 0.3 e at most, in perchlorates, where our DFT code's match a calculation with all the electrons."}, "notes": ["A Bader charge is not an oxidation state: in a salt it's usually smaller, and in an alloy it also counts how the atoms share the space.", "Our own script averages the atoms' charges, and gives any maximum of the density on a bond between two like atoms of a non-metal or metalloid to those atoms.", "The values leave out spin–orbit coupling.", "The remaining notes are on the crystal's structure and ground state.", "Nearly all the compounds of Po from which the hull is built are copies of like elements' compounds, so a missing competing phase is likelier than usual.", "Without spin–orbit coupling, the gap in r²SCAN+rVV10 of a compound of Pb, Bi or Po can be far wider than the real one, as it is in PbTe and Bi₂Te₃.", "With spin–orbit coupling a gap in r²SCAN+rVV10 is usually too narrow, so it needn't be nearer the real one than the gap without."], "caution": "The crystal's structure or ground state is in some doubt; see the notes after the results.", "structure": {"cell": {"a": 8.683, "c": 6.882}, "sites": [["Ba", "2a", 0, 0, 0], ["Ga", "4c", 0, 0.5, 0], ["Po", "8j", 0.1739, 0.6739, 0.25]], "relaxed_in": "r²SCAN+rVV10", "starting_structure": "a calculated one, made by putting other elements into a structure from the Materials Project or the Crystallography Open Database, with its cell estimated from like compounds, by learned potentials and a fit to DFT's volumes"}, "values": {"mean_charges_e": {"Ba": 1.39, "Ga": 0.52, "Po": -0.61}, "mean_basin_volumes_Å3": {"Ba": 29.9, "Ga": 19.0, "Po": 46.9}}, "ground_state": {"method": "r²SCAN+rVV10", "program": "our DFT code", "energy_above_hull_meV_per_atom": 6, "magnetic_order": "none"}, "notes_on_the_results": {"notes": ["The remaining notes are on the crystal's structure and ground state.", "The crystal lies 6 meV per atom above another structure of this formula, one built by analogy with a form of BaAl₂Te₄, in space group P4/nbm.", "Spin–orbit coupling takes the ground state's density of states at the Fermi level from 0.00 to 0.05 per eV per atom."]}, "run_times": {"this_property": ["Our DFT code, r²SCAN+rVV10 single point with Bader charges (7 atoms, 192 k-points): 47 s on 4 vCPUs (Intel Xeon)."]}}